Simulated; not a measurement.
{"formula": "EuS", "space_group": "Fm-3m", "property": "the elastic constants, and the bulk, shear and Young's moduli", "method": {"name": "small strains, starting from the crystal as relaxed in revPBE", "program": "our DFT code", "run_in": "revPBE", "as_run": ["Our DFT code strained the relaxed crystal, in revPBE."], "in_general": "The cell is strained slightly along each independent direction, its atoms are relaxed, and the elastic constants are read from the stresses, in the ground state's own method and magnetic order. The moduli are Hill's means for a dense polycrystal at 0 K. They say how a perfect crystal gives at first, and nothing of when it yields or breaks. Our DFT code, VASP or ABINIT gives the forces and stresses, and our own scripts fit the constants to them. Outside our DFT code they also relax the atoms, and they correct VASP's stress for its cutoff.", "caveats": ["The ground state's runs didn't search the filling of the open d or f shell, so a state of lower energy, perhaps with a gap, may have been missed."]}, "notes": ["Our DFT code strained the relaxed crystal, in revPBE."], "structure": {"cell": {"a": 5.922}, "sites": [["Eu", "4a", 0, 0, 0], ["S", "4b", 0.5, 0.5, 0.5]], "relaxed_in": "revPBE", "starting_structure": "a measured one from the Crystallography Open Database"}, "values": {"bulk_modulus_in_GPa": 47, "shear_modulus_in_GPa": 36, "Young's_modulus_in_GPa": 86}, "notes_on_the_results": {"notes": ["Elastic constants in GPa (atoms relaxed under strains of about 2%): C₁₁ = 117, C₁₂ = 11.2, C₄₄ = 27.9.", "A polycrystal, by Hill's mean: bulk modulus 46.6 GPa, shear modulus 36.2 GPa, Young's modulus 86.2 GPa, Poisson's ratio 0.19."]}, "run_times": {"this_calculation": ["Our DFT code, revPBE relaxation in a fixed cell for the elastic constants, 2 runs (2 atoms, 20×20×20 k-mesh, spin-polarised, 1 step): 17 to 53 s each on 16 vCPUs (Intel Xeon).", "Our DFT code, revPBE relaxation in a fixed cell for the elastic constants (2 atoms, 20×20×20 k-mesh, spin-polarised, 1 step): 12 s on 4 vCPUs (Intel Xeon).", "Together these used 19 vCPU-minutes."]}}